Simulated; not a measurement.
{"formula": "BaFeO3", "space_group": "P6_3/mmc", "property": "magnetic moments under pressure", "method": {"name": "r²SCAN+U (U = 2.5 eV on Fe), from cells of slightly less and more volume with the shape and atoms relaxed, at 0 K", "program": "dft", "known_error": "In our tests of r²SCAN on three strongly magnetic metals, the net moment's fall with pressure was within 12% of the measured one in two of them, but three times too small in YFe₂, and in 29 crystals whose d ln m/d ln V was 1 or more, another meta-GGA found no magnetic order in half, and typically differed by a factor of two in the rest."}, "notes": ["The remaining notes are on the crystal's structure and ground state.", "r²SCAN+U can choose the wrong magnetic order, or give one to a crystal that really has none."], "caution": "Some of these results are doubtful; see the notes after them.", "values": {"log_moment_slope_with_log_volume": 0.26, "hydrostatic_bulk_modulus_GPa": 133}, "measured": ["Measured on BaFeO3 (Pm-3m): bulk modulus 120 GPa (powder X-ray diffraction in a diamond-anvil cell to 50 GPa)."], "structure": {"cell": {"a": 5.665, "c": 13.858}, "sites": [["Ba", "2b", 0, 0, 0.25], ["Ba", "4f", "1/3", "2/3", 0.0903], ["Fe", "2a", 0, 0, 0], ["Fe", "4f", "1/3", "2/3", 0.6554], ["O", "6h", 0.5188, 0.0376, 0.25], ["O", "12k", 0.1685, 0.337, 0.5815]], "relaxed_in": "r²SCAN+U (U = 2.5 eV on Fe)", "starting_structure": "a calculated one from the Materials Project"}, "ground_state": {"method": "r²SCAN+U", "program": "dft", "energy_above_hull_meV_per_atom": 21, "magnetic_order": "antiferromagnetic", "kind_of_order_is_decided_in_this_method": false}, "notes_on_the_results": {"notes": ["With 2% less and more volume (steps of 0.02 in ln V), and the shape and atoms relaxed, in the same magnetic order, the pressure changes by +2.79 and −2.54 GPa, which is a bulk modulus of 133 GPa. Each 1% of volume changes a by 0.34% and c by 0.32%.", "The integral of the spin density's size, which is 0.84 μB per atom, changes by −0.53% when squeezed and by +0.53% when stretched, so d ln m/d ln V is 0.26.", "Its elastic constants didn't settle whether the structure is mechanically stable, and these results are for it with its symmetry kept.", "The remaining notes are on the crystal's structure and ground state.", "The crystal lies 21 meV per atom above another structure of this formula, in space group R3m.", "The magnetic order is undecided, since the lowest states are too close to rank with confidence.", "The Fe ions lie on a symmetry axis and, by a rough count from the net moment, may have their d level partly filled, and no run started from a Jahn–Teller distortion that alternates from ion to ion. So r²SCAN+U could have missed a gap that needs such a distortion, or an order of the orbitals or charges.", "The crystal comes out as a metal with its U, which suits insulators: a U favours moments, and an order of charges or orbitals that would open a gap can be missed."]}, "run_times": {"this_property": ["r²SCAN+U relaxation in a fixed cell, 5 runs (30 atoms, 324 k-points, spin-polarised): from 51 s (2 steps) to 2.0 min (5 steps) on 16 vCPUs (AMD EPYC), summing to 6.9 min."]}}